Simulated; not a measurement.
{"formula": "NaMgInBr6", "space_group": "P-31c", "property": "orbital make-up of the electronic states", "method": {"name": "r²SCAN+rVV10, with Löwdin's projections of the states", "program": "our DFT code", "known_error": "In our tests on 61 crystals, our DFT code and VASP agreed within 0.05 eV on a centre and 1 point on a share nine times in ten, but another choice of orbitals often changes a share by 10 to 60% of itself, and typically moves a centre by 0.1 eV, or by 0.3 for an early metal's d and 0.7 for a metal's p."}, "notes": ["Our DFT code projects the states on free atoms' orbitals, made orthogonal by Löwdin's method, and our own script averages over energy, so counts and shares are approximate.", "A shell's centre is the mean energy of the middle 80% of its filled states, over all its element's atoms, and its marks are the means around their 10% and 90% points. Its count includes its share of the bonds, so a formally empty shell has one too.", "Energies are from the valence-band top, and states are counted down to −17 eV. A shell may have gaps between its marks, so its centre is a mean and needn't be a level. Weight in a distant band can pull a mark far out, and the centre too.", "The shares of the highest filled and the lowest empty state are means over any states that are degenerate with them. Those within 0.3 eV can differ, since a flatter band nearby can outweigh that state.", "The rest of the states lies in shells that aren't named, such as most elements' outer s, or in no orbital, as between the atoms. Most metals' empty p shells aren't projected on, so their neighbours' counts and shares take in part of that weight.", "These states are calculated without spin–orbit coupling, which would split Br 4p and In 5p.", "The remaining notes are on the crystal's structure and ground state.", "The gap of a halide in r²SCAN+rVV10 is typically 25 to 35% too narrow, by our tests."], "values": {"filled_shells": {"In 5s": {"electrons_per_atom": 0.9, "centre_eV": -5.59, "lower_mark_eV": -13.7, "upper_mark_eV": -4.6}, "In 5p": {"electrons_per_atom": 1.5, "centre_eV": null, "lower_mark_eV": null, "upper_mark_eV": -1.9}, "Br 4p": {"electrons_per_atom": 5.5, "centre_eV": -1.34, "lower_mark_eV": -3.1, "upper_mark_eV": -0.3}}, "shares_within_0.3_eV_of_the_valence_band_top_percent": {"Br 4p": 99, "the rest": 1}, "shares_within_0.3_eV_of_the_conduction_band_bottom_percent": {"In 5s": 46, "Br 4p": 38, "the rest": 16}, "shares_of_the_highest_filled_state_percent": {"Br 4p": 100}, "shares_of_the_lowest_empty_state_percent": {"In 5s": 42, "Br 4p": 28, "the rest": 30}}, "structure": {"cell": {"a": 6.804, "c": 12.859}, "sites": [["Na", "2b", 0, 0, 0], ["Mg", "2c", "1/3", "2/3", 0.25], ["In", "2d", "2/3", "1/3", 0.25], ["Br", "12i", 0.0023, 0.3574, 0.1309]], "relaxed_in": "r²SCAN+rVV10", "starting_structure": "a calculated one from the Alexandria database"}, "ground_state": {"method": "r²SCAN+rVV10", "program": "our DFT code", "energy_above_hull_meV_per_atom": 10, "magnetic_order": "none"}, "notes_on_the_results": {"notes": ["Part of In 5p lies far down, among the s bands, which pull its lower mark down to −13.7 eV, and can pull its centre too, which comes out at −6.34 eV, so neither is given as a value."]}, "run_times": {"this_property": ["Our DFT code, r²SCAN+rVV10 single point with density of states (18 atoms, 75 k-points, 500-point k-mesh for the density of states): 13 s on 16 vCPUs (AMD EPYC)."]}}